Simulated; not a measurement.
{"formula": "Pb4SnPoS4", "space_group": "R3m", "property": "orbital make-up of the electronic states", "method": {"name": "r²SCAN+rVV10, with Löwdin's projections of the states", "program": "our DFT code", "known_error": "In our tests on 61 crystals, our DFT code and VASP agreed within 0.05 eV on a centre and 1 point on a share nine times in ten, but another choice of orbitals often changes a share by 10 to 60% of itself, and typically moves a centre by 0.1 eV, or by 0.3 for an early metal's d and 0.7 for a metal's p."}, "notes": ["Our DFT code projects the states on free atoms' orbitals, made orthogonal by Löwdin's method, and our own script averages over energy, so counts and shares are approximate.", "A shell's centre is the mean energy of the middle 80% of its filled states, over all its element's atoms, and its marks are the means around their 10% and 90% points. Its count includes its share of the bonds, so a formally empty shell has one too.", "Energies are from the valence-band top, and states are counted down to −17 eV. A shell may have gaps between its marks, so its centre is a mean and needn't be a level. Weight in a distant band can pull a mark far out, and the centre too.", "The shares of the highest filled and the lowest empty state are means over any states that are degenerate with them. Those within 0.3 eV can differ, since a flatter band nearby can outweigh that state.", "The rest of the states lies in shells that aren't named, such as most elements' outer s, or in no orbital, as between the atoms.", "These states are calculated without spin–orbit coupling, which would split Pb 6p, Po 6p and Sn 5p, and could mix or swap the make-up of the band edges.", "The remaining notes are on the crystal's structure and ground state.", "Nearly all the compounds of Po from which the hull is built are copies of like elements' compounds, so a missing competing phase is likelier than usual.", "Without spin–orbit coupling, the gap in r²SCAN+rVV10 of a compound of Pb, Bi or Po can be far wider than the real one, as it is in PbTe and Bi₂Te₃.", "With spin–orbit coupling a gap in r²SCAN+rVV10 is usually too narrow, so it needn't be nearer the real one than the gap without."], "values": {"filled_shells": {"Pb 6s": {"electrons_per_atom": 1.9, "centre_eV": -7.72, "lower_mark_eV": -9.9, "upper_mark_eV": -2.0}, "Pb 6p": {"electrons_per_atom": 1.6, "centre_eV": null, "lower_mark_eV": null, "upper_mark_eV": -1.5}, "Sn 5s": {"electrons_per_atom": 1.9, "centre_eV": -5.86, "lower_mark_eV": -8.7, "upper_mark_eV": -0.6}, "Sn 5p": {"electrons_per_atom": 1.8, "centre_eV": null, "lower_mark_eV": null, "upper_mark_eV": -1.4}, "Po 6p": {"electrons_per_atom": 4.3, "centre_eV": -2.21, "lower_mark_eV": -6.0, "upper_mark_eV": -0.6}, "S 3p": {"electrons_per_atom": 4.7, "centre_eV": -2.98, "lower_mark_eV": -6.0, "upper_mark_eV": -1.3}}, "shares_within_0.3_eV_of_the_valence_band_top_percent": {"S 3p": 30, "Po 6p": 21, "Pb 6p": 15, "Sn 5s": 13, "Pb 6s": 9, "Sn 5p": 6, "the rest": 6}, "shares_within_0.3_eV_of_the_conduction_band_bottom_percent": {"Pb 6p": 55, "Sn 5p": 12, "S 3p": 6, "Po 6p": 3, "Pb 6s": 2, "Sn 5s": 1, "the rest": 21}, "shares_of_the_highest_filled_state_percent": {"S 3p": 51, "Pb 6s": 20, "Po 6p": 14, "Sn 5s": 11, "Pb 6p": 1, "the rest": 2}, "shares_of_the_lowest_empty_state_percent": {"Pb 6p": 60, "Sn 5p": 15, "the rest": 25}}, "structure": {"cell": {"a": 4.279, "c": 52.235}, "sites": [["Pb", "3a", 0, 0, 0], ["Pb", "3a", 0, 0, 0.1921], ["Pb", "3a", 0, 0, 0.3972], ["Pb", "3a", 0, 0, 0.7947], ["Sn", "3a", 0, 0, 0.5871], ["Po", "3a", 0, 0, 0.2921], ["S", "3a", 0, 0, 0.0956], ["S", "3a", 0, 0, 0.4932], ["S", "3a", 0, 0, 0.698], ["S", "3a", 0, 0, 0.8907]], "relaxed_in": "r²SCAN+rVV10", "starting_structure": "a guess, made by putting other elements into another crystal's structure, with its cell estimated from like compounds, by learned potentials and a fit to DFT's volumes"}, "ground_state": {"method": "r²SCAN+rVV10", "program": "our DFT code", "energy_above_hull_meV_per_atom": 37, "magnetic_order": "none"}, "notes_on_the_results": {"notes": ["Part of Pb 6p lies far down, among the s bands, which pull its lower mark down to −13.0 eV, and can pull its centre too, which comes out at −4.50 eV, so neither is given as a value.", "Part of Sn 5p lies far down, among the s bands, which pull its lower mark down to −12.1 eV, and can pull its centre too, which comes out at −4.01 eV, so neither is given as a value."]}, "run_times": {"this_property": ["Our DFT code, r²SCAN+rVV10 single point with density of states (10 atoms, 8×8×8 k-mesh, 15×15×15 k-mesh for the density of states): 79 s on 16 vCPUs (Intel Xeon)."]}}